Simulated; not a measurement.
{"series": "Loss of SiH3 from M(SiH3)(OMe)3 as a radical, in the gas", "what_changes": "the central atom, M", "about": "These values are gathered from the members' own records, and the series may have further members that aren't given here. A pair of members is compared in the methods that have both. The methods disagree on it if two put it in opposite orders, each by more than any stated margin, and it's otherwise too close to tell if one is within that margin. Signs are counted likewise. A percentage is null where the mean size is within the margin. Agreement between methods doesn't show that they're right.", "quantities": [{"quantity": "the reaction's enthalpy at 298 K, in kJ/mol", "methods_and_checks": [{"for": ["Ti(SiH3)(OMe)3", "Zr(SiH3)(OMe)3", "Hf(SiH3)(OMe)3"], "about": "Single points, in Gaussian bases, on PBE0-D3(BJ) structures, with shared vibrational and spin–orbit terms. CCSD(T) is in a triple-zeta basis, with MP2's correction to quadruple zeta. A member may never have been made. The check that follows covers only the members that are marked as within it. On 30 measured transition metals' bond enthalpies (nearly all to F, Cl or methyl, and none of them to Zr or Hf), ωB97M-V is off by a mean of 18 kJ/mol (4.8%), and passes the marks that were set beforehand."}, {"for": ["Si(SiH3)(OMe)3"], "about": "Single points, in Gaussian bases, on PBE0-D3(BJ) structures, with shared vibrational and spin–orbit terms. CCSD(T) is in a triple-zeta basis, with MP2's correction to quadruple zeta. A member may never have been made. The check that follows covers only the members that are marked as within it. On 36 measured main-group bond enthalpies (nearly all to H, halogens or alkyls, and none of them to Ga or In), ωB97M-V is off by a mean of 10 kJ/mol (3.1%), and passes the marks that were set beforehand."}], "members": [{"member": "Ti(SiH3)(OMe)3", "ωB97M-V": 193.9, "PBE0-D3(BJ)": 196.6, "r²SCAN-D4": 205.1, "ωB97M(2)": 207.5, "CCSD(T)": 208.8}, {"member": "Zr(SiH3)(OMe)3", "ωB97M-V": 260.6, "PBE0-D3(BJ)": 252.6, "r²SCAN-D4": 241.0, "ωB97M(2)": 257.5, "CCSD(T)": 258.2}, {"member": "Hf(SiH3)(OMe)3", "ωB97M-V": 283.6, "PBE0-D3(BJ)": 272.1, "r²SCAN-D4": 260.0, "ωB97M(2)": 279.3, "CCSD(T)": 279.1}, {"member": "Si(SiH3)(OMe)3", "note": "It's within the check.", "ωB97M-V": 340.7, "PBE0-D3(BJ)": 322.9, "r²SCAN-D4": 307.1, "ωB97M(2)": 335.7, "CCSD(T)": 334.4}], "agreement": {"margin": 4.0, "all methods": {"on_each_member's_sign": {"agree": 4, "disagree": 0}, "on_each_pair's_order": {"agree": 6, "disagree": 0}}, "PBE0-D3(BJ) against ωB97M-V": {"on_each_member's_sign": {"agree": 4, "disagree": 0}, "on_each_pair's_order": {"agree": 6, "disagree": 0}, "mean_difference": -8.65, "mean_absolute_difference_as_percent_of_the_mean_size": 3.7, "mean_absolute_difference_in_changes_between_members_as_percent_of_their_mean_size": 14.0}, "r²SCAN-D4 against ωB97M-V": {"on_each_member's_sign": {"agree": 4, "disagree": 0}, "on_each_pair's_order": {"agree": 6, "disagree": 0}, "mean_difference": -16.4, "mean_absolute_difference_as_percent_of_the_mean_size": 8.2, "mean_absolute_difference_in_changes_between_members_as_percent_of_their_mean_size": 29.9}, "ωB97M(2) against ωB97M-V": {"on_each_member's_sign": {"agree": 4, "disagree": 0}, "on_each_pair's_order": {"agree": 6, "disagree": 0}, "mean_difference": 0.3, "mean_absolute_difference_as_percent_of_the_mean_size": 2.4, "mean_absolute_difference_in_changes_between_members_as_percent_of_their_mean_size": 12.3}, "CCSD(T) against ωB97M-V": {"on_each_member's_sign": {"agree": 4, "disagree": 0}, "on_each_pair's_order": {"agree": 6, "disagree": 0}, "mean_difference": 0.425, "mean_absolute_difference_as_percent_of_the_mean_size": 2.6, "mean_absolute_difference_in_changes_between_members_as_percent_of_their_mean_size": 14.2}}}, {"quantity": "the length of the bond that breaks, in Å", "methods_and_checks": ["Relaxed in PBE0-D3(BJ), in the DFT code. On 33 measured gas-phase bond lengths, PBE0-D3(BJ) is off by a mean of 0.009 Å (0.5%), and passes the marks that were set beforehand."], "members": [{"member": "Ti(SiH3)(OMe)3", "PBE0-D3(BJ)": 2.58}, {"member": "Zr(SiH3)(OMe)3", "PBE0-D3(BJ)": 2.775}, {"member": "Hf(SiH3)(OMe)3", "PBE0-D3(BJ)": 2.744}, {"member": "Si(SiH3)(OMe)3", "PBE0-D3(BJ)": 2.338}]}]}